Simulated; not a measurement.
{"formula": "ZnZrNb2O8", "space_group": "P2", "property": "dielectric response", "method": {"name": "r²SCAN perturbation theory, at 0 K", "program": "dft"}, "notes": ["The indices and the reflectance, at normal incidence, hold well below the gap and above the vibrations, and the polarisability is by Clausius and Mossotti's relation. A single permittivity is a mean over directions, and the single index and the reflectance follow from the mean electronic permittivity. The principal indices are listed lowest first, and the birefringence is their spread.", "Tensors have x along a and y in the plane of a and b, and a Born tensor is that of the atom at its site's listed position, with a row for each direction of the field. An element's sites are numbered in the structure's order.", "The listed frequencies are harmonic, at Γ and transverse, with each degenerate set given once. Stability away from Γ wasn't calculated.", "The static permittivity is for a cell that keeps its shape, so it leaves out any part from a piezoelectric strain.", "The remaining notes are on the crystal's structure and ground state.", "In a wide-gap oxide of Ti, V, Nb, Ta, Mo or W, the gap in r²SCAN is typically 0 to 15% below the measured edge of absorption, by our tests."], "caution": "Some of these results are doubtful; see the notes after them.", "structure": {"cell": {"a": 4.822, "b": 5.733, "c": 5.06, "beta": 91.12}, "sites": [["Zn", "1a", 0, 0, 0], ["Zr", "1b", 0, 0.3766, 0.5], ["Nb", "1c", 0.5, 0.5244, 0], ["Nb", "1d", 0.5, 0.8899, 0.5], ["O", "2e", 0.233, 0.0843, 0.3406], ["O", "2e", 0.2424, 0.3191, 0.838], ["O", "2e", 0.2771, 0.5901, 0.3168], ["O", "2e", 0.285, 0.8039, 0.8114]], "relaxed_in": "r²SCAN", "starting_structure": "a calculated one from the Materials Project"}, "values": {"static_permittivity": 32.7, "electronic_permittivity": 5.13, "ionic_permittivity": 27.6, "refractive_index": 2.26, "principal_refractive_indices": [2.186, 2.273, 2.332], "birefringence": 0.146, "reflectance_below_the_gap": 0.15, "electronic_polarisability_Å3_per_formula_unit": 19.3, "static_permittivity_tensor": [[35.4, 0, 6.3], [0, 21.8, 0], [6.3, 0, 40.9]], "electronic_permittivity_tensor": [[5.26, 0, 0.13], [0, 4.78, 0], [0.13, 0, 5.34]], "born_charges_e": [{"site": "Zn", "mean": 2.79, "tensor": [[3.08, 0, -0.04], [0, 2.54, 0], [-0.06, 0, 2.74]]}, {"site": "Zr", "mean": 6.27, "tensor": [[7.32, 0, 0.18], [0, 5.55, 0], [0.27, 0, 5.96]]}, {"site": "Nb1", "mean": 6.58, "tensor": [[6.06, 0, -0.07], [0, 5.84, 0], [1.11, 0, 7.83]]}, {"site": "Nb2", "mean": 6.04, "tensor": [[5.79, 0, 0.68], [0, 5.9, 0], [-0.41, 0, 6.43]]}, {"site": "O1", "mean": -2.64, "tensor": [[-3.02, 1.67, -0.73], [1.61, -2.94, 0.34], [-0.7, 0.2, -1.97]]}, {"site": "O2", "mean": -2.81, "tensor": [[-3.06, -1.06, -1.62], [-1.16, -2.33, -0.6], [-1.68, -0.55, -3.04]]}, {"site": "O3", "mean": -2.84, "tensor": [[-2.93, -1.02, 1.29], [-0.93, -2.35, -0.08], [1.21, -0.2, -3.23]]}, {"site": "O4", "mean": -2.55, "tensor": [[-2.11, 0.32, 0.68], [0.31, -2.28, 0.83], [0.72, 1.0, -3.25]]}], "infrared_active_frequencies_cm-1": [107, 112, 124, 156, 158, 173, 179, 198, 218, 238, 254, 273, 291, 298, 316, 329, 341, 359, 386, 393, 430, 462, 464, 482, 484, 545, 566, 579, 619, 625, 654, 761, 832], "permittivity_that_each_adds": [3.06, 0.1, 2.4, 1.07, 1.81, 3.29, 3.25, 0.92, 0.63, 0.09, 2.19, 0.34, 1.39, 0.19, 0.63, 0.23, 0.86, 0.19, 0.14, 0.37, 0.83, 0.27, 0.06, 0.23, 1.44, 0.12, 1.11, 0.12, 0.02, 0.12, 0.05, 0.06, 0.0], "other_optical_frequencies_cm-1": [], "highest_polar_longitudinal_frequency_cm-1": 840}, "ground_state": {"method": "r²SCAN", "program": "dft", "energy_above_hull_meV_per_atom": 17, "magnetic_order": "none"}, "notes_on_the_results": {"notes": ["The k-mesh may be coarse for the vibrations. It wasn't refined further, since a small error in their forces would change the static permittivity by under 4%.", "Of the 27.6 that the ions add to the mean permittivity, 3.29 comes from the vibration at 173 cm⁻¹ (kinetic energy 45% Zn, 33% O and 17% Nb), 3.25 from that at 179 cm⁻¹ (74% O and 15% Zr) and 3.06 from that at 107 cm⁻¹ (47% Nb, 23% Zr, 19% Zn and 11% O). The polar vibrations' mean frequency, weighted by what each adds and taken over inverse squares, is 176 cm⁻¹.", "The lowest optical vibration's kinetic energy is 47% Nb, 23% Zr, 19% Zn and 11% O, and the highest one's 97% O."], "on_the_method": {"known_error": "In our tests against measurements, in r²SCAN, electronic permittivities over 5, in transition metals' compounds, were typically 16% too high (12 crystals), and static ones from 20 to 40 were 16% off (20, mostly measured at room temperature)."}}, "run_times": {"this_property": ["r²SCAN DFPT Γ-point phonons, permittivity and Born charges with their ground state (12 atoms, 72 k-points, further k-points of its own for the field's response): 29 s on 16 vCPUs (AMD EPYC)."]}}